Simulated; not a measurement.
{"formula": "Cd2GeTe4", "space_group": "I-4", "property": "refractive index and optical absorption", "method": {"name": "r²SCAN+rVV10 by independent particles, moved to HSE06's gap, without excitons, local fields, phonons or spin–orbit coupling", "program": "dft", "known_error": "In our tests on 54 crystals with direct gaps over 1.2 eV, it missed the refractive index measured below the gap by 3% on average, while Abbe numbers were about a quarter too high, and absorption near the edge was often only half the measured."}, "notes": ["If p, d or f levels of Te form a band edge, spin–orbit coupling mixes them, which can shrink the spread between polarisations.", "The onsets share the error of HSE06's gap. In our tests on 150 semiconductors to which it gave 1 to 4 eV, HSE06 missed the measured gap by 0.3 eV on average, and was up to about 1 eV too narrow in ionic ones.", "The remaining notes are on the crystal's structure and ground state.", "Without spin–orbit coupling, a narrow gap in r²SCAN+rVV10 of a compound of Sb, Te, Hg or Tl can be too wide as well as too narrow.", "With spin–orbit coupling a gap in r²SCAN+rVV10 is usually too narrow, so it needn't be nearer the real one than the gap without."], "caution": "Some of these results are doubtful; see the notes after them.", "values": {"refractive_index_at_long_wavelengths": 3.07, "electronic_permittivity": 9.43, "refractive_index_at_589_nm": 4.0, "refractive_index_at_589_nm_by_polarisation": {"across c": 3.92, "along c": 4.15}, "birefringence_at_long_wavelengths": 0.039, "birefringence_at_589_nm": 0.227, "abbe_number": null, "onset_of_direct_absorption_at_1_per_μm_eV": 1.37, "onset_above_band_gap_eV": 0.09, "onset_of_direct_absorption_at_10_per_μm_eV": 2.03, "direct_absorption_at_589_nm_per_μm": 16, "efficiency_of_an_ideal_solar_cell_0.5_μm_thick_by_direct_absorption_percent": 30.0}, "structure": {"cell": {"a": 6.153, "c": 12.134}, "sites": [["Cd", "2a", 0, 0, 0], ["Cd", "2c", 0, 0.5, 0.25], ["Ge", "2b", 0, 0, 0.5], ["Te", "8g", 0.2009, 0.2626, 0.6341]], "relaxed_in": "r²SCAN+rVV10", "starting_structure": "a calculated one, made by putting other elements into a structure from the Materials Project or the Crystallography Open Database and relaxing it with the learned potential PET-OMat"}, "ground_state": {"method": "r²SCAN+rVV10", "program": "dft", "energy_above_hull_meV_per_atom": 5, "magnetic_order": "none"}, "notes_on_the_results": {"notes": ["Every transition is moved up by 0.38 eV, which makes the least direct gap 1.29 eV, as in HSE06. That is also its band gap.", "The transition across r²SCAN+rVV10's least direct gap, at Γ, is allowed: its Kane energy 2|p|²/m is 4.05 eV, as a mean over polarisations (6.1 across c and 0.00 along c). That is summed over the 2 transitions within about 0.03 eV of the lowest.", "Some polarisation reaches 1 per μm at 1.33 eV, and at 1.52 eV all of them do, a spread of 0.19 eV. By axis, it is first reached at 1.33 eV across c and 1.52 eV along c.", "Up to 8 eV, the mean ε₂, smoothed by 0.1 eV, has peaks of 7.5 at 2.3 eV, 12 at 3.6 eV and 14 at 4.8 eV.", "Light of 589 nm lies above the direct gap, so the index there is the real part of a complex one, which we haven't tested and which can change fast with the wavelength. The mean index doesn't rise from 656 nm to 486, where it is 3.72 and 3.18, so it has no Abbe number.", "Sunlight (AM1.5G) offers 36.2 mA/cm² above the band gap of 1.29 eV, of which a film 500 nm thick on a mirror, with no reflection at its front, absorbs 33.0. With only the radiative loss of a perfect absorber with that gap, a film's efficiency would be 30.0%.", "Spin–orbit coupling, which is left out, narrows the least direct gap by 0.29 eV, and may move the onsets by as much."]}, "run_times": {"this_property": ["HSE06 single point with band energies (7 atoms, 75 k-points, bands at 3 k-points): 25 s on 16 vCPUs (AMD EPYC).", "r²SCAN+rVV10 single point with independent-particle optics (7 atoms, 128 k-points, 100 bands, k·p interpolation between the k-points): 33 s on 4 vCPUs (AMD EPYC 9R45).", "r²SCAN+rVV10 single point with independent-particle optics (7 atoms, 128 k-points, 1 k-point for the optics, 13 empty bands): 51 s on 4 vCPUs (Intel Xeon 6975P-C).", "Together these used 12 vCPU-minutes."]}}